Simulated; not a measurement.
{"formula": "Cs4SeF2", "space_group": "Cmcm", "property": "electric field gradients and quadrupole couplings", "method": {"name": "r²SCAN+rVV10", "program": "dft", "known_error": "In our tests on 74 crystals, 83 quadrupole couplings of various elements lay typically 10% from the measured ones, and within 25% four times in five, though small ones can be far off."}, "notes": ["The gradients are for atoms at rest. Vzz is the tensor's principal value of largest size. A coupling is the size of eQVzz/h, for the isotope's tabulated quadrupole moment Q (Stone, IAEA, INDC(NDS)-0833, 2021). A site's number counts its element's sites in the structure's order.", "The remaining notes are on the crystal's structure and ground state.", "The gap in r²SCAN+rVV10 is typically 20 to 30% too narrow, by our tests."], "caution": "Some of these results are doubtful; see the notes after them.", "values": {"sites": {"Cs1": {"Vzz_1e21_V_per_m2": -9.25, "asymmetry": 0.52, "Vzz_axis": "along a", "isotope": "133Cs", "quadrupole_coupling_size_MHz": 0.767, "highest_NQR_line_MHz": 0.16}, "Cs2": {"Vzz_1e21_V_per_m2": 10.0, "asymmetry": 0.65, "Vzz_axis": "along a", "isotope": "133Cs", "quadrupole_coupling_size_MHz": 0.831, "highest_NQR_line_MHz": 0.17}, "Cs3": {"Vzz_1e21_V_per_m2": 8.58, "asymmetry": 0.24, "Vzz_axis": "at 26° to its shortest bond (to F)", "isotope": "133Cs", "quadrupole_coupling_size_MHz": 0.712, "highest_NQR_line_MHz": 0.152}, "Se": {"Vzz_1e21_V_per_m2": -6.4, "asymmetry": 0.0}, "F": {"Vzz_1e21_V_per_m2": -0.7, "asymmetry": 0.96}}}, "structure": {"cell": {"a": 4.701, "b": 13.563, "c": 14.697}, "sites": [["Cs", "4a", 0, 0, 0], ["Cs", "4c", 0, 0.4258, 0.25], ["Cs", "8f", 0, 0.269, 0.6098], ["Se", "4c", 0, 0.1109, 0.25], ["F", "8f", 0, 0.3708, 0.0576]], "relaxed_in": "r²SCAN+rVV10", "starting_structure": "a calculated one from the Alexandria database"}, "ground_state": {"method": "r²SCAN+rVV10", "program": "dft", "energy_above_hull_meV_per_atom": 43, "magnetic_order": "none"}, "notes_on_the_results": {"notes": ["Where the asymmetry is near 1, Vzz's sign and axis say little."]}, "run_times": {"this_property": ["r²SCAN+rVV10 single point with electric field gradients (14 atoms, 96 k-points): 15 s on 16 vCPUs (Intel Xeon)."]}}